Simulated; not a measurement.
{"formula": "CaAcCr2O8", "space_group": "I-4m2", "property": "refractive index and optical absorption", "method": {"name": "r²SCAN+U by independent particles, moved to HSE06's gap, without excitons, local fields, phonons or spin–orbit coupling", "program": "dft", "known_error": "We have no test on magnets, and in our tests on 54 other crystals with direct gaps over 1.2 eV, it missed the refractive index measured below the gap by 3% on average."}, "notes": ["Spin–orbit coupling, which is left out, may change the gap and this spectrum.", "HSE06 can hold up moments and open a false gap in a compound that is really a metal, as many with one d electron or a mixed valence are.", "The onsets share the error of HSE06's gap. In our tests on 44 magnetic insulators of 3d metals, HSE06 missed the measured gap, mostly an edge of absorption, by 0.7 eV on average, and was usually too wide.", "The remaining notes are on the crystal's structure and ground state.", "r²SCAN+U can choose the wrong magnetic order, or give one to a crystal that really has none."], "caution": "Some of these results are doubtful; see the notes after them.", "values": {"refractive_index_at_long_wavelengths": 2.18, "electronic_permittivity": 4.74, "refractive_index_at_589_nm": 0.69, "refractive_index_at_589_nm_by_polarisation": {"across c": 0.39, "along c": 1.29}, "birefringence_at_long_wavelengths": 0.038, "birefringence_at_589_nm": 0.902, "abbe_number": null, "onset_of_direct_absorption_at_1_per_μm_eV": 1.71, "onset_above_band_gap_eV": 0.03, "onset_of_direct_absorption_at_10_per_μm_eV": 1.82, "direct_absorption_at_589_nm_per_μm": 10, "efficiency_of_an_ideal_solar_cell_0.5_μm_thick_by_direct_absorption_percent": 15.6}, "structure": {"cell": {"a": 7.439, "c": 6.52}, "sites": [["Ca", "2a", 0, 0, 0], ["Cr", "2b", 0, 0, 0.5], ["Cr", "2c", 0, 0.5, 0.25], ["Ac", "2d", 0, 0.5, 0.75], ["O", "8i", 0.1736, 0, 0.3322], ["O", "8i", 0.3237, 0, 0.9025]], "relaxed_in": "r²SCAN+U (U = 1 eV on Cr)", "starting_structure": "a calculated one from the Alexandria database"}, "ground_state": {"method": "r²SCAN+U", "program": "dft", "energy_above_hull_meV_per_atom": 45, "magnetic_order": "antiferromagnetic"}, "notes_on_the_results": {"notes": ["Every transition is moved up by 1.34 eV, which makes the least direct gap 1.70 eV, as in HSE06. The band gap in HSE06 is 1.67 eV, and without phonons nothing is absorbed between the two.", "The transition across r²SCAN+U's least direct gap is weak: its Kane energy 2|p|²/m is 0.02 eV, as a mean over polarisations (0.03 across c and 0.00 along c). That is summed over the 2 transitions within about 0.03 eV of the lowest. No transition at that point up to 3.0 eV higher has a mean Kane energy of 1 eV.", "Some polarisation reaches 1 per μm at 1.70 eV, and at 1.80 eV all of them do, a spread of 0.10 eV. By axis, it is first reached at 1.70 eV across c and 1.80 eV along c.", "Up to 9 eV, the mean ε₂, smoothed by 0.1 eV, has 5 peaks, of which the lowest in energy and the most prominent are 7.5 at 1.9 eV, 3.7 at 5.4 eV, 5.0 at 7.1 eV and 5.8 at 8.4 eV.", "Light of 589 nm lies above the direct gap, so the index there is the real part of a complex one, which we haven't tested and which can change fast with the wavelength. The mean index doesn't rise from 656 nm to 486, where it is 3.68 and 1.87, so it has no Abbe number.", "The mean indices, the absorption, its onsets and the efficiency are from n and k averaged over the three principal polarisations, whose permittivities are the eigenvalues of the complex tensor. The electronic permittivity is the mean of those eigenvalues in the static limit, and so needn't be the mean index squared. At 589 nm the three polarisations have indices of 0.39, 0.39 and 1.29, and coefficients 4πk/λ of 14, 14 and 1.8 per μm. Where the polarisations differ much, a real film or powder can be far from their mean, depending on its grains' size and orientation. Strong transitions at lower photon energies push at least one polarisation's ε₁ near or below zero there. Local fields and those transitions' lifetimes would move and weaken that resonance, so the values at this wavelength are only rough.", "Sunlight (AM1.5G) offers 23.3 mA/cm² above the band gap of 1.67 eV, of which a film 500 nm thick on a mirror, with no reflection at its front, absorbs 12.5. With only the radiative loss of a perfect absorber with that gap, a film's efficiency would be 15.6%. That is as uncertain as the absorption near the edge.", "The shift exceeds the gap that it corrects, so the strength of the absorption near the edge is uncertain. Where that absorption is strong, the index is uncertain too, even at long wavelengths. In a magnet one shift for all transitions is crude, and those within an ion's own shell, which colour many such crystals, are missing.", "The remaining notes are on the crystal's structure and ground state.", "In our tests on oxides of tetravalent or pentavalent Cr, so narrow a gap in r²SCAN with a U was typically a quarter of HSE06's. So it may be several times too narrow, though the only one that we could set against measurement was too wide."]}, "run_times": {"this_property": ["HSE06 single point with band energies (24 atoms, 3×3×3 k-mesh, bands at 3 k-points, spin-polarised): 75 s on 32 vCPUs (Intel Xeon).", "r²SCAN+U single point with independent-particle optics, 2 runs (24 atoms, 256 k-points, spin-polarised): 1.8 min (1 k-point for the optics, 82 empty bands) and 30 min (130 empty bands, k·p interpolation between the k-points) on 16 vCPUs (Intel Xeon).", "Together these used 9.2 vCPU-hours."]}}